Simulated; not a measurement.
{"formula": "Rb3CoAg2H9", "space_group": "R-3m", "property": "Bader charges", "method": {"name": "r²SCAN, with Bader's analysis of the density", "program": "our DFT code", "known_error": "In our tests on over 100 crystals, our DFT code's and VASP's mean charges of an element differed by 0.01 e in the median, and by about 0.3 e at most, in perchlorates, where our DFT code's match a calculation with all the electrons."}, "notes": ["A Bader charge is not an oxidation state: in a salt it's usually smaller, and in an alloy it also counts how the atoms share the space.", "Our own script averages the atoms' charges, and gives any maximum of the density on a bond between two like atoms of a non-metal or metalloid to those atoms.", "Electrons between the atoms, as in an electride, count as an atom's unless the density has a maximum there."], "caution": "The crystal's structure or ground state is in some doubt; see the notes after the results.", "structure": {"cell": {"a": 5.869, "c": 21.473}, "sites": [["Rb", "3a", 0, 0, 0], ["Rb", "6c", 0, 0, 0.2149], ["Co", "3b", 0, 0, 0.5], ["Ag", "6c", 0, 0, 0.3776], ["H", "9e", 0.5, 0, 0], ["H", "18h", 0.1259, 0.8741, 0.5418]], "relaxed_in": "r²SCAN", "starting_structure": "a calculated one, made by putting other elements into a structure from the Materials Project or the Crystallography Open Database and relaxing it with the learned potential PET-OMat"}, "values": {"mean_charges_e": {"Rb": 0.8, "Co": 0.47, "Ag": 0.24, "H": -0.37}, "mean_basin_volumes_Å3": {"Rb": 26.8, "Co": 10.8, "Ag": 21.1, "H": 8.9}}, "ground_state": {"method": "r²SCAN", "program": "our DFT code", "energy_above_hull_meV_per_atom": 83, "magnetic_order": "ferromagnetic"}, "notes_on_the_results": {"notes": ["The remaining notes are on the crystal's structure and ground state.", "DFT often gives a metal weak moments that the real one lacks, so this one's may not be real."]}, "run_times": {"this_property": ["Our DFT code, r²SCAN single point with Bader charges (15 atoms, 500 k-points, spin-polarised): 33 s on 16 vCPUs (Intel Xeon)."]}}